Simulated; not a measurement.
{"formula": "Ba4YCuW2O12", "space_group": "P4/mmm", "property": "elastic stiffness", "method": {"name": "r²SCAN, from the stresses under strains of about 1% with the atoms relaxed, at 0 K", "program": "dft", "known_error": "In our tests of r²SCAN on semiconductors and insulators without moments, the bulk modulus was typically 6% from the measured one (167 crystals), and the shear modulus 4%, mostly too high (57). The strained cells have tetrahedra with Blöchl's correction."}, "notes": ["The constants are the independent ones, in Voigt's notation, with x along a and y in the plane of a and b.", "The first three moduli are a polycrystal's, as Hill's means of Reuss's and Voigt's bounds, and they give the sound speeds and the Debye temperature. The hydrostatic bulk modulus is a single crystal's, in the limit of zero pressure. The minimum conductivity is Cahill's estimate of what vibrations alone would carry in the same solid fully disordered, at high temperature, and isn't the crystal's.", "An elastically stable crystal can still have unstable vibrations.", "The values leave out spin–orbit coupling.", "The remaining notes are on the crystal's structure and ground state.", "r²SCAN binds monovalent Cu in oxides too weakly against divalent Cu and the metal, by about 0.1 eV for each Cu atom in our test against measurement. So it makes Cu₂O unstable against CuO and Cu, though the real one is stable.", "r²SCAN puts Cu's and Ag's filled d levels too high, so such a compound's gap is typically 0.8 to 1.5 eV too narrow, and can close."], "structure": {"cell": {"a": 5.876, "c": 8.365}, "sites": [["Ba", "4i", 0, 0.5, 0.2659], ["Y", "1a", 0, 0, 0], ["Cu", "1d", 0.5, 0.5, 0.5], ["W", "1b", 0, 0, 0.5], ["W", "1c", 0.5, 0.5, 0], ["O", "2g", 0, 0, 0.2661], ["O", "2h", 0.5, 0.5, 0.2272], ["O", "4j", 0.2666, 0.2666, 0], ["O", "4k", 0.2304, 0.2304, 0.5]], "relaxed_in": "r²SCAN", "starting_structure": "a calculated one from the Materials Project"}, "values": {"bulk_modulus_GPa": 130, "shear_modulus_GPa": 62.0, "young_modulus_GPa": 161, "poisson_ratio": 0.29, "elastically_stable": true, "elastic_constants_GPa": {"C11": 218, "C12": 92.0, "C13": 85.7, "C33": 209, "C44": 59.5, "C66": 64.1}, "density_g_per_cm3": 7.25, "hydrostatic_bulk_modulus_GPa": 130, "bulk_modulus_bounds_GPa": [130, 130], "shear_modulus_bounds_GPa": [62.0, 62.1], "universal_anisotropy_index": 0.01, "bulk_over_shear_modulus": 2.1, "young_moduli_along_x_y_z_GPa": [165, 165, 162], "linear_compressibilities_along_x_y_z_per_TPa": [2.46, 2.46, 2.76], "longitudinal_sound_speed_km_per_s": 5.42, "transverse_sound_speed_km_per_s": 2.92, "mean_sound_speed_km_per_s": 3.26, "debye_temperature_K": 399, "minimum_lattice_thermal_conductivity_W_per_m_K": 1.1}, "ground_state": {"method": "r²SCAN", "program": "dft", "energy_above_hull_meV_per_atom": 39, "magnetic_order": "none"}, "run_times": {"this_property": ["r²SCAN relaxation in a fixed cell for the elastic constants, 5 runs (20 atoms, 1,152 k-points): from 42 s (3 steps) to 3.4 min (7 steps) on 16 vCPUs (Intel Xeon), summing to 9.7 min.", "r²SCAN single point for the elastic constants (20 atoms, 1,152 k-points): 51 s on 16 vCPUs (Intel Xeon).", "Together these used 2.8 vCPU-hours."]}}